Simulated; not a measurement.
{"material": "amorphous SiO₂/largely crystalline HfO₂ with an oxide layer of 75% Lu and 25% Ga", "family": "dipole layers between amorphous silica and largely crystalline hafnia", "design": {"dopant": "Ga", "codopant": "Lu", "share": 75}, "added_cations_1e14_per_cm2": {"Ga": 1.81, "Lu": 5.44}, "method": "Learned potentials made this structure. NEP89 quenched the two films, and PET-MAD relaxed them, and then, with every mass set to 25 u, melted the middle of the stack at 5000 K, held it at 3200 K for 4.5 ps, cooled it to 1400 K in 9 ps and then to 100 K, and relaxed it. r²SCAN at 500 eV (PAW, Γ point, dipole correction) then relaxed it for up to 12 steps, towards 0.12 eV/Å. Atoms tagged 0 stayed where the potentials put them, and those tagged 2 moved as one body. The undoped stacks' and crystalline oxides' values were calculated beforehand in the DFT code, with the same PAW files. A threshold shift is the vacuum step of a blank, which is the same stack with a layer of HfO₂, less this stack's.", "check_against_measurements": "This method missed its check: for six elements, differences between mean shifts were 0.32 V off, where 0.25 was allowed and predicting no change gives 0.44. That supports a large change's direction, and not its size. The other quantities are unchecked. No measured shift was compared for Ga. No measured shift was compared for Lu.", "limits": "There is no silicon channel, gate metal or fixed charge, and the layer was put at the interface by hand. The potentials have no explicit long-range electrostatics. PET-MAD's energies favour large dipoles more than r²SCAN's do, so it probably exaggerates differences between layers. The slab's free faces can set its gap. The melt's height is fixed by an assumed volume for each oxide, which the added thickness mostly repeats.", "note": "This is one small glass. Its step scatters from glass to glass by 0.6 to 1.2 V, depending on the layer, so only the mean of many is a prediction. A state's shares are as the DFT code divides it among the atoms, and another division would give other shares.", "zero_of_the_shifts": "The blank only adds HfO₂ to HfO₂, which should shift nothing, yet its vacuum step lies 0.26 ± 0.05 V from that of the stack with no layer, for an unknown cause. So the zero of these shifts is unsure by about that much, and those from the blank were mostly more negative than the measured ones. This layer's mean shift is negative from the blank and positive from the stack with no layer, so the calculation doesn't show which way it moves a threshold.", "threshold_shift_of_all_cells_V": {"mean": -0.138, "standard_error": 0.07, "cells": 128, "mean_from_the_stack_with_no_layer": 0.127}, "r2SCAN": {"vacuum_step_hafnia_less_silica_eV": -1.48, "slab_gap_eV": 4.086, "highest_filled_state_shares": {"O": 0.9, "Si": 0.02, "Hf": 0.0, "Lu": 0.07, "Ga": 0.0}, "lowest_empty_state_shares": {"O": 0.39, "Si": 0.0, "Hf": 0.6, "Lu": 0.0, "Ga": 0.0}, "threshold_shift_V": 0.335, "largest_force_left_eV_per_angstrom": 0.052, "dopants": {"Ga": {"effective_coordination_number": 3.83, "oxygen_bond_angstrom": 1.835, "share_of_its_oxygens_on_Si": 0.57, "share_of_its_oxygens_on_Hf": 0.29}, "Lu": {"effective_coordination_number": 4.91, "oxygen_bond_angstrom": 2.198, "share_of_its_oxygens_on_Si": 0.48, "share_of_its_oxygens_on_Hf": 0.56}}, "Si_O_Si_bridges": 41, "oxygens_on_one_Si": 14, "O_O_bonds": 0}, "structure_from_the_learned_potentials": {"cell_angstrom": [10.5, 10.5, 29.0], "elements": "O O O O O O O O O Si O O Si Si O Si Si Si O O O O O O O Si O O O O O Si O O O O O O O O O O Si Si Si O Si O O O Si O O O Si Si O O Si Si Si O Si O Si Si O O Si O Si Si O Hf O O Hf Hf Hf O O Hf Hf O O O O Hf O O O O Hf Hf Hf Hf Hf O O O O Hf Hf O O O Hf O Hf O O O Hf Hf O O Hf O O Hf O Hf O O O Hf Hf O O O O O O Hf O O O O O O O O O O Lu Lu O Ga O Lu O O Lu O O O Lu O O O O O Ga Lu", "tags": "01101110110101000101001000100111001000011100110111111101000100000100111121112212122111121122111111222112222212221121222222121221111122122212111111111111111111111111", "positions_angstrom": [[2.528, 2.356, 7.83], [2.842, 7.841, 11.161], [9.041, 0.14, 10.599], [9.384, 2.866, 5.557], [1.019, 3.448, 12.701], [8.586, 6.413, 14.865], [1.413, 5.815, 14.402], [5.701, 1.542, 8.215], [4.896, 2.33, 10.948], [1.732, 7.867, 9.975], [9.777, 0.232, 5.827], [0.904, 6.534, 10.504], [1.121, 2.605, 8.604], [3.387, 0.559, 13.652], [4.651, 5.591, 5.287], [5.046, 5.304, 8.441], [5.757, 1.38, 6.602], [9.784, 9.464, 9.832], [10.267, 6.33, 7.642], [0.613, 0.847, 12.302], [6.161, 8.542, 7.945], [0.676, 4.146, 8.447], [3.354, 10.157, 12.306], [8.3, 8.687, 6.275], [2.06, 7.514, 8.428], [2.782, 2.344, 6.211], [3.566, 4.487, 12.105], [6.246, 7.569, 5.502], [6.214, 5.723, 7.41], [9.251, 8.016, 10.352], [0.906, 9.262, 10.026], [9.754, 6.554, 10.768], [2.756, 3.814, 5.523], [6.211, 10.37, 6.128], [7.356, 2.159, 9.951], [10.495, 1.789, 7.762], [9.468, 9.701, 8.281], [2.093, 6.323, 6.118], [4.251, 1.66, 5.989], [4.661, 9.218, 10.056], [1.238, 2.289, 10.184], [6.746, 7.83, 10.571], [6.706, 8.83, 6.448], [8.045, 3.649, 6.143], [4.02, 8.926, 11.533], [9.425, 2.634, 11.368], [3.29, 5.213, 6.106], [7.671, 8.515, 13.1], [1.995, 0.564, 14.54], [4.809, 6.662, 9.299], [4.494, 3.18, 12.345], [5.595, 4.039, 9.239], [7.412, 1.147, 12.363], [9.745, 6.221, 12.328], [1.117, 7.121, 7.157], [8.287, 1.514, 11.088], [1.428, 1.684, 5.562], [7.371, 4.934, 5.315], [9.78, 4.975, 8.409], [0.49, 2.293, 11.662], [6.162, 5.963, 5.804], [6.855, 2.518, 6.167], [9.676, 9.382, 6.71], [8.59, 4.231, 7.583], [10.389, 1.69, 6.131], [5.644, 8.066, 9.403], [3.717, 4.89, 7.636], [0.492, 8.458, 6.465], [6.587, 7.604, 12.197], [9.159, 5.381, 9.844], [5.818, 2.472, 9.591], [1.819, 6.046, 15.943], [3.54, 9.01, 23.713], [5.073, 1.103, 16.358], [8.861, 0.64, 17.831], [1.482, 2.567, 18.337], [1.791, 2.61, 23.283], [1.792, 7.859, 23.28], [8.775, 2.096, 16.303], [7.043, 6.57, 23.649], [3.449, 2.261, 16.258], [3.54, 5.195, 22.182], [5.291, 7.858, 23.281], [1.555, 10.132, 18.05], [6.753, 6.106, 12.632], [8.962, 3.119, 18.375], [8.313, 5.867, 17.809], [0.045, 10.445, 22.182], [6.077, 8.197, 17.367], [7.549, 3.711, 16.234], [0.039, 3.76, 23.706], [5.29, 9.325, 21.893], [10.181, 9.58, 18.103], [5.523, 8.89, 19.266], [4.659, 6.775, 17.132], [1.94, 1.022, 19.468], [6.99, 4.147, 18.292], [10.268, 8.073, 19.366], [0.042, 6.571, 23.649], [3.542, 1.32, 23.655], [1.792, 4.074, 21.891], [7.795, 7.22, 16.48], [5.285, 1.48, 19.594], [8.793, 9.329, 21.889], [1.793, 1.348, 21.701], [8.794, 6.6, 21.695], [8.791, 2.608, 23.276], [0.042, 9.012, 23.707], [8.568, 1.525, 19.628], [7.038, 3.759, 23.702], [5.288, 1.346, 21.695], [7.042, 1.319, 23.646], [8.676, 6.708, 19.677], [3.457, 3.6, 17.938], [5.291, 6.597, 21.697], [9.108, 8.663, 16.685], [5.289, 2.609, 23.276], [8.79, 4.077, 21.888], [8.797, 1.349, 21.693], [0.041, 5.194, 22.181], [1.794, 6.596, 21.697], [7.041, 10.442, 22.18], [10.437, 0.437, 19.972], [3.541, 3.762, 23.708], [6.947, 0.151, 20.038], [7.04, 5.194, 22.18], [3.541, 10.444, 22.186], [7.238, 8.054, 19.686], [7.251, 5.252, 20.025], [0.776, 6.363, 17.16], [3.969, 7.653, 18.93], [3.568, 2.483, 19.651], [1.794, 9.323, 21.889], [8.792, 7.861, 23.277], [3.714, 10.452, 20.1], [3.541, 6.569, 23.652], [0.042, 1.32, 23.652], [5.289, 4.075, 21.886], [2.473, 5.056, 18.925], [7.042, 9.01, 23.706], [6.923, 2.703, 19.812], [6.049, 6.262, 15.713], [10.438, 5.451, 19.937], [5.073, 5.009, 17.961], [1.738, 5.42, 12.404], [0.328, 4.322, 17.992], [0.116, 8.698, 13.675], [0.301, 10.464, 13.859], [2.348, 4.507, 16.342], [6.885, 4.882, 14.32], [9.32, 0.728, 14.745], [3.053, 7.085, 16.077], [1.796, 2.897, 14.888], [10.48, 3.063, 15.967], [5.114, 8.269, 12.521], [5.147, 0.047, 18.04], [1.699, 6.906, 19.379], [4.702, 0.17, 14.55], [3.471, 2.134, 13.209], [6.942, 1.152, 15.738], [5.475, 2.595, 17.811], [5.702, 3.449, 13.366], [9.299, 7.51, 13.597], [7.375, 0.039, 13.988]]}, "structure_after_r2SCAN": {"cell_angstrom": [10.5, 10.5, 29.0], "elements": "O O O O O O O O O Si O O Si Si O Si Si Si O O O O O O O Si O O O O O Si O O O O O O O O O O Si Si Si O Si O O O Si O O O Si Si O O Si Si Si O Si O Si Si O O Si O Si Si O Hf O O Hf Hf Hf O O Hf Hf O O O O Hf O O O O Hf Hf Hf Hf Hf O O O O Hf Hf O O O Hf O Hf O O O Hf Hf O O Hf O O Hf O Hf O O O Hf Hf O O O O O O Hf O O O O O O O O O O Lu Lu O Ga O Lu O O Lu O O O Lu O O O O O Ga Lu", "tags": "01101110110101000101001000100111001000011100110111111101000100000100111121112212122111121122111111222112222212221121222222121221111122122212111111111111111111111111", "positions_angstrom": [[2.528, 2.356, 7.83], [2.848, 7.731, 11.145], [9.027, 0.097, 10.584], [9.384, 2.866, 5.557], [1.054, 3.34, 12.67], [8.676, 6.219, 14.742], [1.425, 5.596, 14.338], [5.701, 1.542, 8.215], [4.896, 2.252, 10.877], [1.727, 7.823, 9.974], [9.777, 0.232, 5.827], [0.897, 6.473, 10.435], [1.121, 2.605, 8.604], [3.437, 0.444, 13.569], [4.651, 5.591, 5.287], [5.046, 5.304, 8.441], [5.757, 1.38, 6.602], [9.787, 9.424, 9.829], [10.267, 6.33, 7.642], [0.683, 0.733, 12.206], [6.161, 8.542, 7.945], [0.676, 4.146, 8.447], [3.355, 10.037, 12.243], [8.3, 8.687, 6.275], [2.06, 7.514, 8.428], [2.782, 2.344, 6.211], [3.566, 4.382, 12.021], [6.246, 7.569, 5.502], [6.214, 5.723, 7.41], [9.265, 7.969, 10.348], [0.904, 9.216, 10.044], [9.761, 6.502, 10.745], [2.756, 3.814, 5.523], [6.211, 10.37, 6.128], [7.39, 2.182, 9.924], [10.495, 1.789, 7.762], [9.468, 9.701, 8.281], [2.093, 6.323, 6.118], [4.251, 1.66, 5.989], [4.655, 9.166, 10.046], [1.234, 2.267, 10.167], [6.785, 7.813, 10.516], [6.706, 8.83, 6.448], [8.045, 3.649, 6.143], [4.039, 8.804, 11.508], [9.428, 2.546, 11.42], [3.29, 5.213, 6.106], [7.733, 8.349, 13.038], [2.055, 0.438, 14.459], [4.804, 6.648, 9.307], [4.499, 3.085, 12.263], [5.599, 4.038, 9.237], [7.351, 1.068, 12.294], [9.809, 6.11, 12.286], [1.117, 7.121, 7.157], [8.271, 1.469, 11.061], [1.428, 1.684, 5.562], [7.371, 4.934, 5.315], [9.78, 4.975, 8.409], [0.505, 2.201, 11.642], [6.162, 5.963, 5.804], [6.855, 2.518, 6.167], [9.676, 9.382, 6.71], [8.59, 4.231, 7.583], [10.389, 1.69, 6.131], [5.652, 8.043, 9.385], [3.717, 4.89, 7.636], [0.492, 8.458, 6.465], [6.628, 7.482, 12.121], [9.136, 5.34, 9.836], [5.843, 2.472, 9.564], [1.918, 5.86, 15.841], [3.672, 8.649, 23.514], [5.171, 0.912, 16.223], [9.036, 0.382, 17.646], [1.587, 2.295, 18.217], [1.923, 2.248, 23.084], [1.923, 7.497, 23.082], [8.897, 1.882, 16.155], [7.174, 6.208, 23.451], [3.542, 2.069, 16.144], [3.672, 4.833, 21.984], [5.423, 7.496, 23.083], [1.697, 9.834, 17.854], [6.805, 5.965, 12.465], [9.067, 2.853, 18.204], [8.398, 5.626, 17.637], [0.176, 10.083, 21.983], [6.136, 7.953, 17.186], [7.668, 3.492, 16.056], [0.17, 3.399, 23.508], [5.421, 8.963, 21.694], [10.325, 9.299, 17.924], [5.594, 8.615, 19.077], [4.744, 6.522, 16.928], [2.077, 0.718, 19.275], [7.108, 3.888, 18.124], [10.376, 7.802, 19.204], [0.174, 6.209, 23.45], [3.674, 0.959, 23.456], [1.923, 3.712, 21.692], [7.863, 7.009, 16.349], [5.432, 1.195, 19.419], [8.925, 8.967, 21.69], [1.925, 0.986, 21.502], [8.926, 6.238, 21.496], [8.923, 2.246, 23.077], [0.174, 8.65, 23.508], [8.694, 1.222, 19.444], [7.17, 3.397, 23.504], [5.419, 0.984, 21.496], [7.174, 0.957, 23.447], [8.79, 6.438, 19.501], [3.596, 3.366, 17.823], [5.423, 6.235, 21.499], [9.205, 8.42, 16.517], [5.421, 2.247, 23.078], [8.922, 3.716, 21.689], [8.928, 0.987, 21.494], [0.172, 4.832, 21.982], [1.925, 6.234, 21.499], [7.173, 10.081, 21.982], [10.577, 0.11, 19.779], [3.673, 3.4, 23.51], [7.084, -0.159, 19.833], [7.172, 4.832, 21.982], [3.673, 10.082, 21.988], [7.31, 7.737, 19.499], [7.387, 4.943, 19.853], [0.912, 6.143, 17.09], [4.051, 7.374, 18.74], [3.699, 2.164, 19.484], [1.926, 8.961, 21.69], [8.924, 7.499, 23.079], [3.861, 10.109, 19.905], [3.672, 6.207, 23.454], [0.173, 0.958, 23.454], [5.42, 3.714, 21.688], [2.617, 4.777, 18.85], [7.173, 8.648, 23.507], [7.062, 2.401, 19.637], [6.136, 6.044, 15.524], [10.546, 5.15, 19.764], [5.197, 4.783, 17.796], [1.748, 5.327, 12.316], [0.441, 4.045, 17.863], [0.225, 8.553, 13.573], [0.393, 10.324, 13.743], [2.509, 4.345, 16.238], [7.028, 4.704, 14.15], [9.385, 0.557, 14.578], [3.142, 6.91, 15.882], [1.902, 2.788, 14.77], [10.598, 2.869, 15.857], [5.152, 8.139, 12.475], [5.261, -0.197, 17.851], [1.834, 6.642, 19.23], [4.774, 0.029, 14.411], [3.508, 2.018, 13.126], [7.045, 0.935, 15.647], [5.594, 2.369, 17.67], [5.713, 3.353, 13.267], [9.389, 7.388, 13.562], [7.421, -0.131, 13.869]]}, "run_times": ["melt and quench of 2 cells with the learned potential PET-MAD, 64 runs (164 atoms): 2,304 to 6,166 s each on 4 vCPUs (AMD EPYC, Intel Xeon).", "r²SCAN relaxation, 128 runs (164 atoms): 111 to 1,505 s each on 16 vCPUs (AMD EPYC, Intel Xeon).", "HSE06 single point, 4 runs (164 atoms): 470 to 1,416 s each on 16 vCPUs (AMD EPYC, Intel Xeon)."]}